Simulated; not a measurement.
{"formula": "La2MgPt2", "space_group": "P4/mbm", "property": "relaxed structure and formation energy", "method": {"name": "r²SCAN", "program": "our DFT code", "known_error": "On alloys and other crystals with few anions or none in our tests, it missed measured formation enthalpies by 0.05 eV per atom and volumes by 1.5% on average. Its competing phases and elements may have used any of our builds. Put on one zero, their energies agreed within 0.13 meV per atom in nine of ten, but about one magnetic run in fifty ended in another state."}, "notes": ["A learned potential took the relaxation's first steps, and DFT finished it. No distortion of lower symmetry was looked for, except any that an order of spins or orbitals brings, so the crystal may be unstable against one.", "The values with spin–orbit coupling rest on a further run, with no atom moved. All the others leave it out. In our tests on six compounds, our DFT code and VASP differed by 0.01 eV per atom on average in the coupling's effect on the formation energy.", "The hull is built from a list of measured and predicted phases of these elements, in the same method. Most of those were relaxed by a learned potential and then loosely by DFT, which in a few left the potential's cell as it was.", "In our tests the cohesive energies of 22 transition metals missed by 0.4 eV per atom on average, and a compound carries its elements' errors in proportion.", "The states at the Fermi level are averaged over about 0.1 eV.", "The formation energy is relative to double hcp La, hcp Mg and fcc Pt.", "Our list of phases has no other structure of this formula, so none was compared."], "values": {"formation_energy_eV_per_atom": -1.053, "energy_above_hull_meV_per_atom": 31, "cohesive_energy_eV_per_atom": 5.24, "band_gap_eV": 0.0, "states_at_fermi_level_per_eV_per_atom": 0.68, "unenhanced_sommerfeld_coefficient_mJ_per_K2_per_mol_of_atoms": 1.59, "density_g_per_cm3": 9.27, "volume_Å3_per_atom": 24.79, "magnetic_order": "none", "formation_energy_with_spin_orbit_eV_per_atom": -1.02, "band_gap_with_spin_orbit_eV": 0.0, "states_at_fermi_level_with_spin_orbit_per_eV_per_atom": 0.67, "dimensions_of_bonding": 3, "is_polar": false, "nearest_neighbours_Å": {"La–Pt": 2.96, "Mg–Pt": 3.05}, "neighbours": {"La": "6 Pt (2 at 2.96 and 4 at 3.13 Å), 4 Mg at 3.55 Å and 1 La at 3.73 Å", "Mg": "4 Pt at 3.05 Å and 8 La at 3.55 Å", "Pt": "6 La (2 at 2.96 and 4 at 3.13 Å), 1 Pt at 3.03 Å and 2 Mg at 3.05 Å"}, "lowest_mixture_of_other_formulas": [{"formula": "LaMgPt", "space_group": "P-62m", "share_of_atoms": 0.6, "formation_energy_eV_per_atom": -0.959, "structure_is_by_analogy": true}, {"formula": "LaPt", "space_group": "Cmcm", "share_of_atoms": 0.4, "formation_energy_eV_per_atom": -1.273, "structure_is_from": "the Materials Project"}], "energy_above_that_mixture_meV_per_atom": 31}, "structure": {"cell": {"a": 7.857, "c": 4.016}, "sites": [["La", "4g", 0.1678, 0.6678, 0], ["Mg", "2b", 0, 0, 0.5], ["Pt", "4h", 0.3636, 0.8636, 0.5]], "relaxed_in": "r²SCAN", "before_relaxation": {"source": "a calculated one from the Open Quantum Materials Database", "space_group": "P4/mbm", "cell": {"a": 7.813, "c": 4.051}, "sites": [["La", "4g", 0.167, 0.667, 0], ["Mg", "2b", 0, 0, 0.5], ["Pt", "4h", 0.3631, 0.8631, 0.5]]}}, "notes_on_the_results": {"notes": ["The relaxed crystal is itself among the listed phases, one built by analogy with a form of La₂MgNi₂.", "No lower state came from starting with parallel or opposed spins."]}, "run_times": {"relaxation_and_ground_state": ["The learned potential PET-MAD, first guess at the structure, which DFT may not use (10 atoms): 16 s on 4 vCPUs (AMD EPYC).", "Our DFT code, r²SCAN single point, 9 runs (10 atoms): from 13 s (160 k-points, light settings) to 38 s (160 k-points, spin-polarised, light settings) on 4 vCPUs (AMD EPYC), summing to 3.5 min.", "Our DFT code, r²SCAN single point, 3 runs (20 atoms, 96 k-points, spin-polarised, light settings): 14 to 27 s each on 16 vCPUs (AMD EPYC), summing to 56 s.", "Our DFT code, r²SCAN relaxation (10 atoms, 160 k-points, 4 steps): 10 s on 16 vCPUs (AMD EPYC).", "Our DFT code, r²SCAN single point with band energies (10 atoms, 180 k-points, bands at 109 k-points): 14 s on 16 vCPUs (AMD EPYC).", "Our DFT code, r²SCAN single point with density of states (10 atoms, 108 k-points, 864-point k-mesh for the density of states): 26 s on 4 vCPUs (AMD EPYC).", "Our DFT code, r²SCAN+SOC single point with density of states (10 atoms, 108 k-points, 864-point k-mesh for the density of states): 37 s on 16 vCPUs (AMD EPYC).", "Together these used 48 vCPU-minutes."]}}